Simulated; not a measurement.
{"formula": "BaGa2I6", "space_group": "R3", "property": "orbital make-up of the electronic states", "method": {"name": "r²SCAN+rVV10, with Löwdin's projections of the states", "program": "our DFT code", "known_error": "In our tests on 61 crystals, our DFT code and VASP agreed within 0.05 eV on a centre and 1 point on a share nine times in ten, but another choice of orbitals often changes a share by 10 to 60% of itself, and typically moves a centre by 0.1 eV, or by 0.3 for an early metal's d and 0.7 for a metal's p."}, "notes": ["Our DFT code projects the states on free atoms' orbitals, made orthogonal by Löwdin's method, and our own script averages over energy, so counts and shares are approximate.", "A shell's centre is the mean energy of the middle 80% of its filled states, over all its element's atoms, and its marks are the means around their 10% and 90% points. Its count includes its share of the bonds, so a formally empty shell has one too.", "Energies are from the valence-band top, and states are counted down to −17 eV. A shell may have gaps between its marks, so its centre is a mean and needn't be a level. Weight in a distant band can pull a mark far out, and the centre too.", "The shares of the highest filled and the lowest empty state are means over any states that are degenerate with them. Those within 0.3 eV can differ, since a flatter band nearby can outweigh that state.", "The rest of the states lies in shells that aren't named, such as most elements' outer s, or in no orbital, as between the atoms. Most metals' empty p shells aren't projected on, so their neighbours' counts and shares take in part of that weight.", "The empty d shell of Ba is projected on for the shares, and not for the counts.", "The d shell of Ba is wide enough to take in part of the neighbours' states, so its weight in the filled states can be too high.", "These states are calculated without spin–orbit coupling, which would split Ba 5p and I 5p.", "The remaining notes are on the crystal's structure and ground state.", "The gap of a halide in r²SCAN+rVV10 is typically 25 to 35% too narrow, by our tests."], "values": {"filled_shells": {"Ba 5p": {"electrons_per_atom": 6.0, "centre_eV": -12.72, "lower_mark_eV": -12.9, "upper_mark_eV": -11.7}, "Ga 4s": {"electrons_per_atom": 1.1, "centre_eV": -6.21, "lower_mark_eV": -11.7, "upper_mark_eV": -2.6}, "Ga 4p": {"electrons_per_atom": 1.8, "centre_eV": null, "lower_mark_eV": null, "upper_mark_eV": -0.9}, "I 5p": {"electrons_per_atom": 5.3, "centre_eV": -1.58, "lower_mark_eV": -3.2, "upper_mark_eV": -0.6}}, "shares_within_0.3_eV_of_the_valence_band_top_percent": {"I 5p": 74, "Ga 4p": 14, "Ga 4s": 8, "Ba 5d": 1, "the rest": 2}, "shares_within_0.3_eV_of_the_conduction_band_bottom_percent": {"I 5p": 44, "Ga 4s": 43, "Ga 4p": 3, "Ba 5d": 1, "the rest": 9}, "shares_of_the_highest_filled_state_percent": {"I 5p": 76, "Ga 4p": 13, "Ga 4s": 8, "Ba 5d": 1, "the rest": 2}, "shares_of_the_lowest_empty_state_percent": {"I 5p": 44, "Ga 4s": 41, "Ga 4p": 3, "Ba 5d": 1, "the rest": 11}}, "structure": {"cell": {"a": 7.591, "c": 23.478}, "sites": [["Ba", "3a", 0, 0, 0], ["Ga", "3a", 0, 0, 0.2804], ["Ga", "3a", 0, 0, 0.3831], ["I", "9b", 0.002, 0.3602, 0.0912], ["I", "9b", 0.008, 0.654, 0.9053]], "relaxed_in": "r²SCAN+rVV10", "starting_structure": "a calculated one from the Open Quantum Materials Database"}, "ground_state": {"method": "r²SCAN+rVV10", "program": "our DFT code", "energy_above_hull_meV_per_atom": 5, "magnetic_order": "none"}, "notes_on_the_results": {"notes": ["Part of Ga 4p lies far down, among the s bands, which pull its lower mark down to −11.9 eV, and can pull its centre too, which comes out at −4.27 eV, so neither is given as a value.", "The highest energy at which Ba 5p holds most of the states is −12.82 eV, and the next band begins 0.30 eV above that."]}, "run_times": {"this_property": ["Our DFT code, r²SCAN+rVV10 single point with density of states, 2 runs (9 atoms, 4×4×4 k-mesh, 9×9×9 k-mesh for the density of states): 71 to 85 s each on 16 vCPUs (Intel Xeon).", "Of these, the runs added for the analysis of the shells (methods run: r²SCAN+rVV10) used 19 vCPU-minutes.", "Of these, the runs added for the analysis of the band edges (methods run: r²SCAN+rVV10) used 23 vCPU-minutes.", "A calculation may also rest on runs that weren't added for it."]}}